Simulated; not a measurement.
{"formula": "Ni3Pd3Ge2Si", "space_group": "P-62m", "property": "band gap", "method": {"name": "HSE06, without phonons or spin–orbit coupling", "program": "dft", "known_error": "In our tests HSE06 closed several narrow gaps, of up to 0.3 eV, and an optical one of 0.75 eV. A zero can also be false where the real crystal has a lower symmetry."}, "values": {"band_gap_eV": 0.0}, "structure": {"cell": {"a": 6.198, "c": 3.53}, "sites": [["Ni", "3f", 0.246, 0, 0], ["Pd", "3g", 0.6061, 0, 0.5], ["Ge", "2c", "1/3", "2/3", 0], ["Si", "1b", 0, 0, 0.5]], "relaxed_in": "r²SCAN", "starting_structure": "a calculated one from the Open Quantum Materials Database"}, "ground_state": {"method": "r²SCAN", "program": "dft", "energy_above_hull_meV_per_atom": 22, "band_gap_eV": 0.0, "magnetic_order": "none"}, "run_times": {"this_property": ["HSE06 single point with band energies (9 atoms, 200 k-points, bands at 2 k-points): 39 s on 16 vCPUs (AMD EPYC)."]}}